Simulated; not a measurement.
{"formula": "Cs2PdBi2", "space_group": "Cmcm", "property": "refractive index and optical absorption", "method": {"name": "r²SCAN with spin–orbit coupling, by independent particles, with the shift that would give HSE06's gap without the coupling, and without excitons, local fields or phonons", "program": "dft", "known_error": "In our tests it missed 15 measured gaps of compounds of Tl, Pb or Bi by 0.4 eV on average, mostly too low, and eight refractive indices were 4% too high."}, "notes": ["Each transition is smeared by 0.1 eV, which limits how well an onset is placed.", "The onsets share the error of HSE06's gap. In our tests on nine compounds of Pd, Pt or Ir without moments, none an oxide, fluoride or chloride, HSE06 missed the measured gap by 0.3 eV on average, either way."], "caution": "The crystal's structure or ground state is in some doubt; see the notes after the results.", "structure": {"cell": {"a": 7.584, "b": 15.172, "c": 6.929}, "sites": [["Cs", "4c", 0, 0.1933, 0.25], ["Cs", "4c", 0, 0.6081, 0.25], ["Pd", "4a", 0, 0, 0], ["Bi", "8g", 0.195, 0.8986, 0.25]], "relaxed_in": "r²SCAN+rVV10", "starting_structure": "a calculated one from the Materials Project"}, "values": {"refractive_index_at_long_wavelengths": 3.26, "electronic_permittivity": 10.6, "refractive_index_at_589_nm": 2.52, "refractive_index_at_589_nm_by_polarisation": {"along a": 2.92, "along b": 2.69, "along c": 1.93}, "birefringence_at_long_wavelengths": 0.35, "birefringence_at_589_nm": 0.986, "abbe_number": null, "onset_of_direct_absorption_at_1_per_μm_eV": 1.15, "onset_above_band_gap_eV": 0.23, "onset_of_direct_absorption_at_10_per_μm_eV": 1.29, "direct_absorption_at_589_nm_per_μm": 40, "efficiency_of_an_ideal_solar_cell_0.5_μm_thick_by_direct_absorption_percent": 24.6}, "ground_state": {"method": "r²SCAN+rVV10", "program": "dft", "energy_above_hull_meV_per_atom": 0, "magnetic_order": "none"}, "notes_on_the_results": {"notes": ["Every transition is moved up by 0.32 eV, which without the coupling would make the least direct gap 1.30 eV, as in HSE06. The coupling narrows r²SCAN's least direct gap by 0.15 eV, to 0.84 eV, which the shift makes 1.15 eV. It narrows r²SCAN's band gap by 0.09 eV, and the same change turns the 1.02 eV in HSE06 into 0.93 eV.", "The polarisations' onsets lie close together: their spread, from where one reaches 1 per μm to where all do, is 0.02 eV.", "Up to 8 eV, the mean ε₂, smoothed, has peaks of 14 at 1.6 eV and 7.0 at 3.8 eV.", "Light of 589 nm lies above the direct gap, so the index there is the real part of a complex one, which we haven't tested and which can change fast with the wavelength. The mean index doesn't rise from 656 nm to 486, where it is 3.12 and 2.34, so it has no Abbe number.", "Sunlight (AM1.5G) offers 51.8 mA/cm² above the band gap of 0.93 eV, of which a film 500 nm thick on a mirror, with no reflection at its front, absorbs 42.0 by direct transitions. With only the radiative loss of a perfect absorber with that gap, a film's efficiency would be 24.6%.", "Without the coupling, by the same functional and shift, absorption would reach 1 per μm at 1.30 eV, which is 0.28 eV above its band gap of 1.02 eV; at 589 nm the absorption would be 43 per μm and the index 3.08; a film's efficiency would be 23.8%.", "The remaining notes are on the crystal's structure and ground state.", "Spin–orbit coupling narrows the gap in r²SCAN+rVV10 little, if at all. In our tests on such compounds of Pb, Bi or Po, that gap was typically 20 to 30% narrower than HSE06's, which may itself be too wide."]}, "run_times": {"this_property": ["r²SCAN single point, 2 runs (10 atoms): 11 s (36 k-points) and 20 s (90 k-points) on 4 vCPUs (AMD EPYC).", "r²SCAN single point with band energies (10 atoms, 72 k-points, bands at 76 k-points): 12 s on 16 vCPUs (AMD EPYC).", "r²SCAN single point with band energies, 2 runs (10 atoms, 72 k-points): 18 s (bands at 30 k-points) and 19 s (bands at 17 k-points) on 4 vCPUs (AMD EPYC).", "HSE06 single point with band energies (10 atoms, 48 k-points, bands at 7 k-points): 39 s on 32 vCPUs (AMD EPYC).", "r²SCAN+SOC single point with band energies (10 atoms, 48 k-points, with a search for the band edges over many further k-points): 20 s on 16 vCPUs (AMD EPYC).", "r²SCAN+SOC single point with independent-particle optics (10 atoms, 162 k-points, 1,296-point k-mesh for the optics, 154 empty bands): 27 min on 32 vCPUs (AMD EPYC).", "r²SCAN single point with independent-particle optics (10 atoms, 162 k-points, 1,296-point k-mesh for the optics, 77 empty bands): 2.5 min on 16 vCPUs (AMD EPYC).", "r²SCAN single point with independent-particle optics (10 atoms, 90 k-points, 77 empty bands): 14 min on 4 vCPUs (AMD EPYC).", "Together these used 17 vCPU-hours."]}}